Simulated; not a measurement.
{"formula": "CoCN2", "space_group": "P6_3/mmc", "property": "effective masses", "method": {"name": "r²SCAN without spin–orbit coupling or phonons, as the bare bands' conductivity masses, averaged over each edge's carriers at 300 K", "program": "The DFT code and BoltzTraP2 26.3.1", "known_error": "We have no test on magnets or on bands as narrow as its electrons', whose masses depend strongly on the functional, and whose real carriers often hop as small polarons."}, "notes": ["A carrier's mass is the harmonic mean over directions.", "The distance to the next band is the least at one k-point, among the states within 0.1 eV of the edge.", "The moments are held in their order, which a real crystal may have lost at 300 K. Another order, even of nearly the same energy, can halve or double a heavy mass.", "Values are capped at 50 mₑ. A heavier mass is only rough, and the interpolation's noise can make it far too light.", "Coordinates of k are in the reciprocal axes of the conventional cell.", "The remaining notes are on the crystal's structure and ground state.", "r²SCAN can choose the wrong magnetic order, or give one to a crystal that really has none.", "r²SCAN puts the magnetic metals Cr, Fe and Co too low in energy beside many of their compounds, so this crystal's energy above the hull may be too high."], "caution": "Some of these results are doubtful; see the notes after them.", "structure": {"cell": {"a": 3.171, "c": 9.345}, "sites": [["Co", "2a", 0, 0, 0], ["C", "2c", "1/3", "2/3", 0.25], ["N", "4f", "1/3", "2/3", 0.1187]], "relaxed_in": "r²SCAN", "starting_structure": "a calculated one from the Materials Project"}, "values": {"electron_mass_mₑ": 3.8, "electron_masses_by_direction_mₑ": {"in the ab plane": 2.5, "along c": "over 50"}, "electron_density_of_states_mass_mₑ": 4.7, "effective_density_of_conduction_states_at_300_K_per_cm3": 2.5e+20, "conduction_bottom_at": "A", "distance_to_the_next_conduction_band_of_its_spin_eV": 1.19, "hole_mass_mₑ": 2.0, "hole_masses_by_direction_mₑ": {"in the ab plane": 4.0, "along c": 1.0}, "hole_density_of_states_mass_mₑ": 10, "effective_density_of_valence_states_at_300_K_per_cm3": 8.2e+20, "valence_top_at": "near k = (0.39, 0, 0.22)", "distance_to_the_next_valence_band_of_its_spin_eV": 0.33}, "ground_state": {"method": "r²SCAN", "program": "dft", "energy_above_hull_meV_per_atom": 109, "magnetic_order": "antiferromagnetic"}, "notes_on_the_results": {"notes": ["Electrons, whose edge lies at A: 2.51 mₑ in the ab plane and 5900 along c, with a harmonic mean of 3.76. Their density-of-states mass, with all bands and valleys, is 4.65 mₑ. At the edge's own wavevector, the next band of its spin lies 1.38 eV higher. Among the states within 0.1 eV of the edge, that vertical distance falls to about 1.19 eV.", "HSE06 puts the valence top at A, so the holes' masses may differ from these.", "The gap of these bands, 0.93 eV, is well under HSE06's, 3.20, but HSE06 can overstate the gaps of such compounds, so either may be the nearer.", "The remaining notes are on the crystal's structure and ground state.", "Without a U, the gap in r²SCAN of a compound with moments on an open d shell can be several times too narrow."]}, "run_times": {"this_property": ["r²SCAN single point with band energies, 2 runs (8 atoms, 576 k-points, spin-polarised): 14 s (bands at 1 k-point) and 22 s (bands at 91 k-points) on 4 vCPUs (AMD EPYC).", "r²SCAN single point with band energies, 4 runs (8 atoms, 576 k-points, spin-polarised): from 8 s (bands at 292 k-points) to 10 s (bands at 320 k-points) on 16 vCPUs (AMD EPYC), summing to 35 s.", "BoltzTraP2, band interpolation and Boltzmann transport (8 atoms, 6 bands, 603 irreducible k-points): 19 s on 4 vCPUs (AMD EPYC).", "Together these used 13 vCPU-minutes."]}}